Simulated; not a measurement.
{"material": "Pnma TiSi(001) on Pnma Pt₃Ge₂(001)", "family": "joints between two conductors", "design": {"substrate": "Pt3Ge2", "film": "TiSi", "fit": 1}, "method": "One abrupt interface between two stoichiometric slabs in vacuum, at 0 K, with the film strained to the substrate. Indices are on the axes of each space group's standard setting. Each crystal was relaxed beforehand in r²SCAN+rVV10 in VASP. The learned potential PET-MAD ranked its faces and endings, and with D3 chose the arrangement, and but for magnetic metals and some other magnets set the film's thinning and inner displacements and each slab's far face, which DFT holds as they are. r²SCAN+rVV10 in our DFT code (PAW, 480 eV, dipole correction) relaxed up to 6 Å on each side of the interface, and the same atoms of each slab alone, for up to three pairs of endings. The values are those of the pair with the highest work of separation less the cost of its two cuts, which is the potential's less what the bare slabs gain in DFT.", "check_against_measurements": {"summary": "The works were compared with published values for 30 pairs. The 6 pairs of solid elements, whose values rest on estimated surface energies, were 0.27 J/m² off (root mean square), but the 24 of a metal on a carbide, nitride or boride, mostly measured as liquid drops and then raised by 28% (the median by which the solid metals' calculated surface energies exceed their liquids' measured surface tensions), were 1.3 J/m² too high on average, and their differences hardly beat predicting none (1.15 against 1.26 J/m²). The work functions of 41 faces, nearly all of elements, were 0.31 eV off, and 0.11 eV too low on average. Works between other compounds, and the distance, are unchecked. About a fifth of the library was added after this comparison: most of its magnets, ordered alloys and semimetals, every crystal of over 24 atoms, and those with Pr, Nd or a noble gas.", "properties": {"work of separation": {"bar": "missed, with an error in a change of 1.18 J/m², against a bar of 0.45 and 1.44 for predicting no change", "least_change_taken_as_resolved": "1.45 J/m²"}, "contact potential": {"bar": "missed, with an error in a change of 0.41 eV, against a bar of 0.30 and 0.82 for predicting no change", "least_change_taken_as_resolved": "0.45 eV"}}}, "warnings": ["Only those faces of Pt₃Ge₂ that have small cells were tried, so it may have one of lower energy.", "Nothing tests how far the two crystals would react in time, or whether this interface could be grown. Other faces, endings or oxygen contents can give very different values."], "caution": "Some of these results are doubtful; see the notes after them.", "substrate": {"formula": "Pt3Ge2", "space_group": "Pnma", "lattice_lengths_A": [12.284, 7.568, 6.879], "face": "(001)", "cells_in_the_ending": 1, "outer_planes_before_relaxing": "Ge, Pt₅Ge₃ at 1.7 Å, Pt at 1.9 Å (the cut goes through a plane of Pt₆Ge₄, and leaves it partly filled, with Ge)", "on_the_relaxed_bare_face": "each element's outermost atom lies at a depth of 0.0 Å for Ge and 1.5 Å for Pt", "bare_work_function_eV": 4.91}, "film": {"formula": "TiSi", "space_group": "Pnma", "lattice_lengths_A": [6.5, 3.627, 4.988], "face": "(001)", "cells_in_the_ending": 1, "outer_planes_before_relaxing": "TiSi, TiSi at 1.2 Å, TiSi at 2.5 Å", "on_the_relaxed_bare_face": "each element's outermost atom lies at a depth of 0.0 Å for Si and 0.1 Å for Ti", "note": "The lattice lengths are the unstrained crystal's, and the bare levels the strained film's.", "bare_work_function_eV": 3.97}, "fit": "4 cells of TiSi(001) on 1 of Pt₃Ge₂(001), with [1-10] along [010], in 93.0 Å² and 160 atoms; the film is strained by +2.1% and −3.5% in the plane and +0.4% along its normal", "values": {"work_of_separation_J_per_m2": 2.54, "shortest_distance_across_A": 2.33, "contact_potential_eV": -0.93}, "standard_errors": {}, "definitions": {"work_of_separation_J_per_m2": "The energy to part the interface into two relaxed slabs, with the film still strained.", "shortest_distance_across_A": "The shortest distance between an atom of the substrate and one of the film.", "contact_potential_eV": "The film's work function less the substrate's, on the bare faces that join."}, "search": ["the learned potential PET-MAD, with D3's dispersion, relaxed 64 placings of 3 pairs of endings, and has a work of separation of 2.75 J/m² for this one", "Pt₃Ge₂ ends, before relaxing and in one cell of its face, in Ge, Pt₅Ge₃ at 1.7 Å, Pt at 1.9 Å (the cut goes through a plane of Pt₆Ge₄, and leaves it partly filled, with Ge)", "TiSi ends, before relaxing and in one cell of its face, in TiSi, TiSi at 1.2 Å, TiSi at 2.5 Å"], "other_endings": ["in the same DFT with Pt₃Ge₂ ending in Ge₂, Pt₅Ge₂ at 1.7 Å, Pt at 1.9 Å (the cut goes through a plane of Pt₆Ge₄, and leaves it partly filled, with Ge₂), which ranks 0.15 J/m² behind: contact potential −0.88 eV and work of separation 2.37 J/m², with a bare work function of 4.85 eV for Pt₃Ge₂ and Si–Pt nearest across (its joined cell's furthest atom, of Ge, moved 2.58 Å; less sure, for a rearranged joined cell)", "in the same DFT with Pt₃Ge₂ ending in Ge₂, Pt₅Ge₂ at 1.7 Å, Pt at 1.9 Å (the cut goes through a plane of Pt₆Ge₄, and leaves it partly filled, with Ge₂), which ranks 0.21 J/m² behind: contact potential −0.89 eV and work of separation 2.31 J/m², with a bare work function of 4.86 eV for Pt₃Ge₂ and Si–Pt nearest across (its joined cell's furthest atom, of Ge, moved 2.75 Å; less sure, for a rearranged joined cell)"], "bonding": "shortest distance across 2.33 Å (Si–Pt, the film's atom first); contacts within 1.17 times their covalent radii and 0.7 Å of both atoms' shortest: Si–Pt 9.7 per nm² at 2.33–2.69 Å, Ti–Pt 12.9 per nm² at 2.48–3.10 Å, Si–Ge 6.5 per nm² at 2.51–2.65 Å, Ti–Ge 8.6 per nm² at 2.51–3.20 Å", "structure": {"cell_A": [[7.568, 0.0, 0.0], [0.0, 12.284, 0.0], [0.0, 0.0, 40.32]], "symbols": "Ge Pt Pt Pt Ge Ge Pt Pt Ge Pt Pt Ge Pt Pt Ge Ge Ge Pt Pt Pt Pt Pt Pt Ge Ge Ge Pt Pt Ge Pt Pt Ge Pt Pt Ge Ge Ge Pt Pt Pt Pt Pt Pt Ge Ge Ge Pt Pt Ge Pt Pt Ge Pt Pt Ge Ge Ge Pt Pt Pt Pt Pt Pt Ge Ge Ge Pt Pt Ge Pt Pt Ge Pt Pt Ge Ge Pt Pt Pt Ge Ti Si Si Ti Ti Si Si Ti Ti Si Si Ti Ti Si Si Ti Ti Si Si Ti Ti Si Si Ti Ti Si Si Ti Ti Si Si Ti Ti Si Si Ti Ti Si Si Ti Ti Si Si Ti Ti Si Si Ti Ti Si Si Ti Ti Si Si Ti Ti Si Si Ti Ti Si Si Ti Ti Si Si Ti Ti Si Si Ti Ti Si Si Ti Ti Si Si Ti", "substrate_atoms": 80, "positions_from_the_learned_potential_A": [[3.71, 9.26, 6.96], [5.72, 9.59, 8.38], [0.44, 11.12, 8.75], [3.4, 11.15, 8.65], [5.75, 12.05, 8.67], [3.65, 3.03, 8.59], [7.12, 7.31, 8.67], [4.18, 7.29, 8.57], [1.83, 6.39, 8.64], [1.86, 8.84, 8.53], [5.68, 3.5, 10.14], [5.69, 6.0, 10.15], [0.48, 4.99, 10.17], [3.33, 5.03, 10.07], [3.89, 9.21, 10.21], [7.46, 9.21, 10.24], [1.88, 0.15, 10.21], [7.09, 1.14, 10.24], [4.25, 1.11, 10.14], [1.89, 2.64, 10.36], [1.89, 8.75, 11.78], [7.11, 7.24, 11.96], [4.23, 7.23, 11.9], [1.89, 6.19, 11.92], [3.93, 3.11, 11.91], [7.44, 3.12, 11.9], [0.46, 11.16, 11.98], [3.35, 11.17, 11.93], [5.69, 12.18, 11.97], [5.67, 9.63, 12.05], [1.89, 2.67, 13.42], [1.89, 0.12, 13.62], [7.13, 1.12, 13.64], [4.22, 1.12, 13.64], [3.59, 9.16, 13.65], [0.2, 9.16, 13.65], [5.68, 6.06, 13.66], [0.45, 5.05, 13.66], [3.34, 5.05, 13.66], [5.68, 3.5, 13.84], [5.68, 9.64, 15.17], [0.45, 11.19, 15.35], [3.34, 11.19, 15.35], [5.68, 12.21, 15.35], [3.59, 3.02, 15.36], [0.2, 3.02, 15.36], [7.13, 7.26, 15.38], [4.22, 7.26, 15.38], [1.89, 6.26, 15.39], [1.89, 8.81, 15.59], [5.65, 3.47, 16.79], [5.65, 6.02, 17.03], [0.44, 5.02, 17.04], [3.35, 5.04, 17.14], [3.97, 9.34, 17.07], [7.39, 9.27, 17.01], [1.89, 0.1, 17.09], [7.11, 1.09, 17.08], [4.31, 1.06, 17.22], [1.94, 2.62, 17.28], [1.87, 8.82, 18.63], [7.08, 7.35, 18.6], [4.27, 7.51, 18.66], [1.84, 6.39, 18.67], [4.01, 3.06, 18.81], [7.34, 3.13, 18.65], [0.25, 11.08, 18.61], [3.27, 11.12, 18.7], [5.49, 11.94, 19.2], [5.73, 9.48, 20.07], [1.87, 2.84, 20.24], [2.49, 0.38, 20.51], [7.28, 1.09, 20.05], [4.85, 1.11, 21.4], [0.73, 9.66, 20.64], [5.74, 6.27, 20.3], [1.01, 7.12, 21.26], [3.35, 5.25, 20.16], [5.71, 3.6, 20.6], [0.26, 4.67, 21.03], [7.09, 6.16, 33.25], [0.06, 3.8, 33.36], [4.71, 5.4, 32.4], [4.04, 7.79, 32.17], [6.81, 4.26, 30.9], [6.16, 6.66, 30.85], [3.33, 8.19, 29.76], [3.97, 5.79, 29.71], [6.92, 6.26, 28.43], [7.56, 3.87, 28.35], [4.73, 5.4, 27.29], [4.08, 7.8, 27.19], [6.8, 4.27, 25.98], [6.17, 6.67, 25.88], [3.38, 8.2, 24.73], [4.0, 5.79, 24.71], [6.89, 6.29, 23.51], [7.55, 3.9, 23.48], [4.76, 5.25, 22.31], [4.07, 7.67, 22.04], [5.2, 3.09, 33.25], [5.73, 0.73, 33.36], [2.82, 2.33, 32.4], [2.15, 4.72, 32.17], [4.92, 1.19, 30.9], [4.27, 3.58, 30.85], [1.44, 5.12, 29.76], [2.08, 2.72, 29.71], [5.03, 3.19, 28.43], [5.67, 0.8, 28.35], [2.83, 2.33, 27.29], [2.21, 4.72, 27.24], [4.91, 1.15, 25.96], [4.28, 3.57, 25.89], [1.45, 5.12, 24.88], [2.1, 2.71, 24.72], [5.08, 3.16, 23.54], [5.72, 0.78, 23.54], [2.97, 2.3, 22.32], [2.29, 4.66, 22.49], [3.31, 0.02, 33.25], [3.84, 9.94, 33.36], [0.93, 11.54, 32.4], [0.26, 1.65, 32.17], [3.03, 10.4, 30.9], [2.37, 0.51, 30.85], [7.12, 2.04, 29.76], [0.19, 11.93, 29.71], [3.14, 0.12, 28.43], [3.78, 10.01, 28.35], [0.94, 11.54, 27.29], [0.32, 1.64, 27.25], [3.02, 10.37, 25.91], [2.39, 0.5, 25.87], [7.14, 2.05, 24.9], [0.21, 11.92, 24.7], [3.11, 0.07, 23.47], [3.74, 9.97, 23.18], [0.98, 11.58, 22.24], [0.35, 1.72, 22.4], [1.42, 9.23, 33.25], [1.95, 6.87, 33.36], [6.6, 8.47, 32.4], [5.94, 10.86, 32.17], [1.13, 7.33, 30.9], [0.48, 9.73, 30.85], [5.23, 11.26, 29.76], [5.86, 8.86, 29.71], [1.24, 9.33, 28.43], [1.89, 6.94, 28.35], [6.62, 8.47, 27.29], [5.98, 10.86, 27.2], [1.16, 7.35, 25.94], [0.49, 9.72, 25.83], [5.2, 11.19, 24.77], [5.91, 8.82, 24.58], [1.18, 9.33, 23.36], [1.91, 6.93, 23.44], [6.55, 8.41, 22.1], [5.95, 10.95, 22.17]], "relaxed_positions_A": [[3.71, 9.26, 6.96], [5.72, 9.59, 8.38], [0.44, 11.12, 8.75], [3.4, 11.15, 8.65], [5.75, 12.05, 8.67], [3.65, 3.03, 8.59], [7.12, 7.31, 8.67], [4.18, 7.29, 8.57], [1.83, 6.39, 8.64], [1.86, 8.84, 8.53], [5.68, 3.5, 10.14], [5.69, 6.0, 10.15], [0.48, 4.99, 10.17], [3.33, 5.03, 10.07], [3.89, 9.21, 10.21], [7.46, 9.21, 10.24], [1.88, 0.15, 10.21], [7.09, 1.14, 10.24], [4.25, 1.11, 10.14], [1.89, 2.64, 10.36], [1.89, 8.75, 11.78], [7.11, 7.24, 11.96], [4.23, 7.23, 11.9], [1.89, 6.19, 11.92], [3.93, 3.11, 11.91], [7.44, 3.12, 11.9], [0.46, 11.16, 11.98], [3.35, 11.17, 11.93], [5.69, 12.18, 11.97], [5.67, 9.63, 12.05], [1.89, 2.67, 13.42], [1.89, 0.12, 13.62], [7.13, 1.12, 13.64], [4.22, 1.12, 13.64], [3.59, 9.16, 13.65], [0.2, 9.16, 13.65], [5.68, 6.06, 13.66], [0.45, 5.05, 13.66], [3.34, 5.05, 13.66], [5.68, 3.5, 13.84], [5.68, 9.64, 15.17], [0.45, 11.19, 15.35], [3.34, 11.19, 15.35], [5.68, 12.21, 15.35], [3.59, 3.02, 15.36], [0.2, 3.02, 15.36], [7.13, 7.26, 15.38], [4.22, 7.26, 15.38], [1.89, 6.26, 15.39], [1.89, 8.81, 15.59], [5.68, 3.42, 16.83], [5.67, 5.98, 17.02], [0.43, 4.99, 17.04], [3.37, 5.01, 17.06], [4.01, 9.38, 17.1], [7.35, 9.24, 17.01], [1.86, 0.08, 17.14], [7.01, 0.97, 17.21], [4.21, 1.11, 17.14], [1.84, 2.62, 17.28], [1.93, 8.81, 18.51], [7.12, 7.3, 18.59], [4.3, 7.46, 18.59], [1.86, 6.36, 18.59], [3.94, 3.1, 18.76], [7.25, 2.96, 18.81], [0.3, 10.97, 18.6], [3.34, 11.16, 18.76], [5.58, 12.01, 19.14], [5.81, 9.49, 20.03], [1.88, 2.9, 20.25], [2.58, 0.39, 20.57], [7.53, 0.84, 20.22], [4.94, 1.19, 21.36], [0.88, 9.62, 20.62], [5.7, 6.45, 20.35], [1.03, 7.13, 21.26], [3.25, 5.37, 20.26], [5.55, 3.81, 20.59], [0.2, 4.64, 21.08], [7.11, 6.19, 33.32], [0.07, 3.83, 33.43], [4.72, 5.43, 32.47], [4.06, 7.82, 32.24], [6.82, 4.29, 30.97], [6.17, 6.69, 30.92], [3.35, 8.22, 29.84], [3.98, 5.82, 29.78], [6.93, 6.29, 28.5], [7.58, 3.9, 28.42], [4.74, 5.43, 27.36], [4.08, 7.84, 27.24], [6.82, 4.29, 26.05], [6.19, 6.7, 25.92], [3.38, 8.25, 24.76], [4.0, 5.83, 24.76], [6.91, 6.32, 23.52], [7.56, 3.93, 23.56], [4.72, 5.32, 22.36], [4.09, 7.72, 22.1], [5.21, 3.12, 33.32], [5.75, 0.76, 33.43], [2.83, 2.36, 32.47], [2.17, 4.75, 32.24], [4.93, 1.22, 30.97], [4.28, 3.62, 30.92], [1.45, 5.15, 29.84], [2.09, 2.75, 29.78], [5.04, 3.22, 28.5], [5.68, 0.83, 28.42], [2.85, 2.36, 27.36], [2.21, 4.76, 27.31], [4.93, 1.18, 26.01], [4.3, 3.61, 25.94], [1.46, 5.17, 24.95], [2.13, 2.75, 24.78], [5.09, 3.22, 23.57], [5.73, 0.82, 23.53], [3.02, 2.34, 22.31], [2.26, 4.68, 22.53], [3.32, 0.05, 33.32], [3.85, 9.97, 33.43], [0.94, 11.57, 32.47], [0.27, 1.68, 32.24], [3.04, 10.43, 30.97], [2.39, 0.54, 30.92], [7.13, 2.08, 29.84], [0.2, 11.96, 29.78], [3.15, 0.15, 28.5], [3.79, 10.04, 28.42], [0.95, 11.57, 27.36], [0.32, 1.67, 27.32], [3.06, 10.42, 25.96], [2.4, 0.53, 25.91], [7.15, 2.07, 24.96], [0.23, 11.96, 24.7], [3.12, 0.13, 23.49], [3.77, 10.02, 23.19], [0.98, 11.64, 22.22], [0.4, 1.79, 22.47], [1.43, 9.26, 33.32], [1.96, 6.9, 33.43], [6.61, 8.5, 32.47], [5.95, 10.9, 32.24], [1.15, 7.36, 30.97], [0.49, 9.76, 30.92], [5.24, 11.29, 29.84], [5.88, 8.89, 29.78], [1.26, 9.36, 28.5], [1.9, 6.97, 28.42], [6.63, 8.5, 27.36], [5.97, 10.9, 27.25], [1.18, 7.39, 26.0], [0.5, 9.77, 25.86], [5.22, 11.23, 24.79], [5.92, 8.85, 24.62], [1.2, 9.39, 23.37], [1.92, 6.97, 23.47], [6.6, 8.44, 22.09], [5.98, 10.95, 22.14]], "largest_force_eV_per_A": 0.04}, "notes_on_the_results": {"warnings": ["The joined cell has rearranged, moving an atom of Pt in Pt₃Ge₂ by 2.3 Å, and another search could end elsewhere."]}, "run_times": ["structure search with the learned potential PET-MAD and D3 (160 atoms): 396 s on 16 vCPUs (Intel Xeon).", "r²SCAN+rVV10 relaxation of a slab in our DFT code, 7 runs (80 to 160 atoms): 206 to 696 s each on 16 vCPUs (AMD EPYC, Intel Xeon).", "r²SCAN+rVV10 single point of a slab in our DFT code, 3 runs (160 atoms): 258 to 340 s each on 60 vCPUs (AMD EPYC, Intel Xeon).", "r²SCAN+rVV10 single point of a slab in our DFT code, 4 runs (80 atoms): 77 to 317 s each on 16 vCPUs (AMD EPYC, Intel Xeon)."]}